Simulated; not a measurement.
{"formula": "BaMgO2", "space_group": "Cmcm", "property": "point defect", "of": {"defect": "La on Ba's site"}, "method": {"name": "HSE06 supercell at one k-point, with the atoms held where r²SCAN left them after a search in PBEsol, and corrected for its size", "program": "VASP 6.6.1, with our DFT code for the band gap and the permittivities, and pydefect 0.10.1 for the correction"}, "notes": ["Charges from +1 to −1 were calculated, in a supercell of 48 atoms whose images lie 10.0 Å apart. There, at one mean-value k-point, away from Γ, VASP relaxed ten defect structures with PBEsol, and then, with r²SCAN, the best at each charge that the defect held. A relaxation stops, often at its first step in the second functional, once it is predicted to gain under 4 meV more in the first or 8 meV in the second, and that gain is counted. One that runs out of steps may have up to 50 meV left. The size correction (after Kumagai and Oba) uses a static permittivity of 13 to 21 by axis.", "Only the nearest neighbours are listed, so longer bonds may be left out.", "The remaining notes are on the crystal's structure and ground state.", "The gap in r²SCAN is typically 20 to 30% too narrow, by our tests."], "caution": "Some of these results are doubtful; see the notes after them.", "structure": {"cell": {"a": 3.484, "b": 12.075, "c": 5.985}, "sites": [["Ba", "4c", 0, 0.3717, 0.25], ["Mg", "4c", 0, 0.1039, 0.25], ["O", "4a", 0, 0, 0], ["O", "4c", 0, 0.6887, 0.25]], "relaxed_in": "r²SCAN", "starting_structure": "a calculated one from the Open Quantum Materials Database"}, "values": {"host_band_gap_eV": 4.68, "stable_charges": null, "transition_levels": [{"charges": "+1/0", "above_valence_band_eV": null, "below_conduction_band_eV": null}]}, "ground_state": {"method": "r²SCAN", "program": "our DFT code", "energy_above_hull_meV_per_atom": 72, "magnetic_order": "none"}, "notes_on_the_results": {"notes": ["VASP then ran HSE06 on two of the defect's structures and on the perfect cell, with the atoms held. Those are the states that were stable in r²SCAN or might become so, with any other spin that lay lowest in PBEsol but that neither of the two could hold, and the hybrid hasn't tested any other charge. The valence-band top is the perfect cell's highest level, moved by r²SCAN's step from its k-point to the true top, and the gap of 4.7 eV is HSE06's by our DFT code.", "The study in r²SCAN has these doubts. At a charge of 0 the electron settles on La, whose empty 4f levels r²SCAN puts too low, so that charge's energy and levels aren't settled. The hybrid ran only on its structures, so a level beside a charge of 0 isn't settled here either.", "As the Fermi level rises through the gap, the defect's charge seems to go from +1 to 0. (+1/0) isn't settled: at a charge of 0, the study in r²SCAN, with self-interaction taken out, traps its electron, and the hybrid binds it less than that study does, and by under 0.6 eV if at all, on a structure from that study. It isn't known whether the defect can turn negative.", "Counting from the valence-band top, the study from r²SCAN's energies, in the same gap, has (+1/0) at 4.24 eV. That study's energy at a charge of 0 isn't plain r²SCAN's, whose self-interaction tends to spread a carrier. The trapped electron's energy is taken from its orbital, as calculated in the same structure without that carrier. Not all of that study's levels are settled.", "At a charge of +1, it has 8 O at 2.49 to 3.19 Å and 3 Mg at 3.17 to 3.28 Å, where Ba had 8 O at 2.77 to 3.08 Å and 3 Mg at 3.23 to 3.30 Å.", "With self-interaction taken out, the study in r²SCAN traps an electron 0.45 eV from the conduction-band bottom, at a charge of 0. Methods can differ by half an eV or more on such a carrier, even on one structure.", "Where La has a partly filled d or f shell, its levels are less sure, since its structures and spins come from semilocal functionals, and a hybrid too can misplace such a shell. At a charge of −1 the extra electrons spread widely from each of the search's usual starting structures that settled in PBEsol, whose conduction band lies too low. So four distorted starting structures were relaxed again at a k-point where that band lies 0.92 eV higher. None gave a settled structure with those electrons localised in the gap. A DX centre isn't ruled out.", "These further numbers aren't settled. A state at a charge of 0 isn't counted, since a carrier is bound less than in r²SCAN with its self-interaction taken out. If it is counted, then by HSE06's own states, at +1 and 0, (+1/0) lies 0.09 eV below the conduction-band bottom.", "No starting structure put a second electron into the first one's distortion, so a state with two may lie lower than any here, which would deepen its level or add one.", "HSE06 often makes so wide a gap too narrow, by a few tenths of an eV or, in the widest, by over 2 eV, so levels may lie further from one edge or both than is given, and one just inside the true gap may be missed.", "The remaining notes are on the crystal's structure and ground state.", "The crystal's relaxation began in space group Pnma with 16 atoms in the primitive cell, and ended within 0.03 Å of the higher symmetry of space group Cmcm.", "Another structure of this formula, one from the Materials Project in space group P3_121, lies 17 meV per atom below the crystal."], "on_the_method": {"known_error": "Twenty donors' levels were 0.13 eV from measured ones on average, but the eight deeper than 0.1 eV were 0.3 off and the worst 1.2."}}, "run_times": {"this_property": ["Our DFT code, r²SCAN single point (8 atoms, 80 k-points): 7 s on 4 vCPUs (Intel Xeon).", "Our DFT code, HSE06 single point with band energies (8 atoms, 48 k-points, bands at 1 k-point): 15 s on 16 vCPUs (Intel Xeon).", "Our DFT code, r²SCAN single point with band energies (8 atoms, 162 k-points, bands at 4 k-points): 9 s on 4 vCPUs (Intel Xeon).", "Our DFT code, r²SCAN DFPT Γ-point phonons, permittivity and Born charges with their ground state (8 atoms, 80 k-points, further k-points of its own for the field's response): 12 s on 16 vCPUs (AMD EPYC).", "pydefect, finite-size charge corrections, 14 runs: 1 to 3 s each on 4 vCPUs (AMD EPYC), summing to 22 s.", "Its runs, timed or not, include those on the perfect crystal, and the semilocal search for the defect's structures."]}}